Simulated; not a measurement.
{"film": "Ru", "face": "Ru(0001)", "precursor": "Ru(CH2CHCH2)2(cod)", "co_reactants": ["(CH3)2NNH2"], "abbreviations": {"cod": "1,5-cyclooctadiene, C8H12"}, "about": "A calculated cycle of thermal atomic layer deposition (ALD), in growth on one face of the film itself, so it says nothing of nucleation on another material. Its values are calculated, and use a measurement only where they say so. The precursor and the process may never have been tried, and volatility wasn't calculated. * marks an adsorbed species, (g) a gas and (s) a solid. Formulas show which atoms are joined, and no multiple bonds.", "caveat": "In rev-vdW-DF2's tests of this slab with Cl, CO and an adatom, a finer k-mesh than the energies' moved an energy of adsorption by up to 0.01 eV (0.5%), a wider cell (where the site was the same) by 0.01 eV (0.6%), and more held layers by 0.07 eV (3.3%), where the percentages are of those energies' mean size.", "series": ["Thermal ALD on Ru(0001) with (CH3)2NNH2, in which the metal's precursor changes", "Thermal ALD on Ru(0001) from Ru(CH2CHCH2)2(cod), in which the co-reactant changes", "Thermal ALD from Ru(CH2CHCH2)2(cod) and (CH3)2NNH2, in which the film or its face changes"], "conditions": "Ru(CH2CHCH2)2(cod) at 10 Pa for 2 s, then (CH3)2NNH2 at 100 Pa for 10 s, each followed by 5 s in vacuum.", "method": {"slab": "The slab was cut from the crystal at rev-vdW-DF2's lattice (a = 2.711, c = 4.276 Å), and is 6.4 Å thick, with its lowest 50% of atoms held.", "dft": "Plane-wave PAW DFT in our DFT code. Each adsorbed fragment and each step was calculated alone on a slab about 11 to 14 Å wide. Learned potentials proposed poses and paths, and rev-vdW-DF2 gave the structures and the adsorbates' harmonic vibrations. r²SCAN+rVV10, optB88-vdW and RPBE are single points on those. optB88-vdW is close kin to rev-vdW-DF2, so their agreement shows little. RPBE has no dispersion, and can leave a molecule unbound on those structures, which acts as a false barrier to its landing, so its kinetics means little for bulky precursors.", "network": "The steps were listed by rule: the loss of each ligand, the scissions of small fragments, chosen transfers of H and of ligands, and the ways to volatile products. A step outside that list may be faster. A metal complex or silane that any of our cycles doses is taken only in the pose in which it lands, even where a step makes it on the face. Some have a form that is lower by 0.2 to about 2 eV, so such a step can be far too slow. A larger ligand breaks down only by the one or two routes that a rough search with the learned potential PET-MAD found easiest, and takes H in one order. That choice matters: for one Ru precursor, adding other cycles' carbon fragments cut the growth 7 to 600 times, and the precursor's own deposition thousands of times.", "rates": "Harmonic transition-state theory, on the adsorbates' own modes less a saddle's lowest, with those under 50 cm⁻¹ raised to that, and ideal gases with their full entropy. There's no tunnelling, and equivalent paths count once. Diffusion and a molecule's landing in its adsorbed state are assumed to have no barrier. An atom joins or leaves a solid, with no barrier, as a bare adatom. On a flat face a lone one usually lies well above the solid, so the last ligand may leave more easily at a real step or island. A metal atom can also do so with one of the face's O, as at a kink, and in a further run with one halogen. Either can give etching, which may or may not be real. Where DFT's layers of a compound film's own elements, or of Al or Zn, gather into islands, atoms also pass straight between those and the solids, which can speed etching as well as growth, though a step's values are a lone adatom's. Other atoms first have to leave theirs.", "simulation": "Our own mean-field rate equations, with 15 sites a nm² and nothing fitted to measurements, ran from the clean face for up to 100 cycles. Residues can go on building up for thousands, so even a growth that isn't marked as still changing may later fall, or stop. By-products never return, one with a metal, Si or B but no C or H leaves no faster than its vapour pressure in that functional allows (where it isn't also a reactant, and the calculated solids and 100 Pa of O2 can make it up; RPBE's is often many powers of ten above the others', and can give false etching), and the face keeps its structure. In a cycle, residues stay on top and block the face, and a solid that their chemical potentials favour is only noted. The precursor was also run by itself, on the steps that all its cycles on this face share, and once more with its metal's carbides, nitrides, oxides and phosphides free to grow and one atomic layer of the film within reach. Any carbon of its own can also become graphite, with no barrier, in a third such run, and in no other. In those three its own O, and its N except on a nitride, are crowded as its other fragments are. No other solid has a surface of its own, so the model can miss the growth of an oxide that ends a real window. The cycles ended sooner only where they repeated exactly, or were very slow to integrate. Any others are marked as still changing if their deposit varied by over 5% plus 0.005 atoms a nm² in the last 30, unless they swing. A swing's mean can depend on the time steps. Bare foreign adatoms that are under 1e-20 a site name no solid, unless the face also holds islands of them, or bare carbon chains.", "crowding": "A fragment's binding weakens as in DFT's layers of it, or of one with the same two or more atoms other than H, and steeply beyond the densest, which a small cell can make too sharp for a large ligand. Any other, and NH3, is raised by the layer's spreading pressure times its van der Waals footprint, and if it's volatile by at most its binding. Any attraction in DFT's layers is left out, unless single atoms gather into islands. A gas with a calculated vapour pressure counts as volatile above 1e-4 Pa, a sharp switch that can itself start or stop the growth. Only this cycle's own layers lend their curves, so another cycle on this face may crowd the same fragment differently. A molecule that may lie on top of the layer takes almost no room, so one that evaporates slowly can pile up past a layer. A metal complex's saddle is raised as its reactants are, and any other by the mean of its two sides. There are no hydrogen bonds between unlike species, so NH3 and H2O are hindered too much. In 5678 of our rev-vdW-DF2 calculations of a fragment or a saddle in a layer of another, made after this rule was chosen, the mean rise was 0.52 eV, and 0.80 eV by this rule, whose mean error was 0.50 eV (77% of the rises' mean size). 40% of those layers were of O, CO, Cl or F, and 75% on pure metals. A full layer can jam, since a step's products need their whole size in it, which can give a false lack of growth. Growth can be very sensitive to those sizes: making one residue 7% smaller cut one cycle's a hundredfold, and giving fragments that differ only in H their own sizes, in place of one, moved some onsets by over 200 K, in several functionals alike. The model also assumes that H crowds only H, that bare metal atoms crowd only each other, that a co-reactant's own O, N, halogen, Si, B, Al or Zn species crowd only each other (but for O beside a halide or oxide precursor), and that all the rest crowd each other. In DFT's layers those groups do crowd each other. The assumption stands in for a real layer's defects and for reactions on top of it, so the groups' amounts can add up to more than a real face holds. One further run has a single group. Where a layer was calculated in two cells, and its lone fragment binds more strongly in the wider one than in the narrower, that gain is left out, as is any smaller repulsion."}, "checks_against_measurements": ["This model missed our pass mark against published processes (70% of each outcome right, and temperatures within 50 K, better than guessing their median and 75% in order). So did an earlier version, whose cases guided its changes. It ran at its own doses, on flat faces, and is fitted to no case, but wasn't built blind to any. Growth counted, self-limited or not, at any temperature that the paper tried, unless one foreign solid stayed favoured. The figures are rev-vdW-DF2's. Its new cases are too few for a pass. Of 6 processes that grew the metal, it grew it in 3, but all of those are just old cases with one more dose. In 6 that grew an oxide or a nitride, it grew no metal, but nothing else either. For 7 precursors, its temperatures of decomposition were a mean 219 K from the published ones (42% of the absolute temperature; +162 K with its sign), or 120 K (23%; +40 K) if their carbon can become graphite, against 85 K for guessing their median. Many of the published ones are only upper bounds, and one is disputed. On the old cases, which are no test of the changes, it grew the metal in 19 of the 24 that did (RPBE in 4, and rev-vdW-DF2 in 2 if every adsorbate crowds every other), and wrongly in 3 of the 11 that didn't. It was off by 78 K (16%; +58 K) in 18 lowest reported temperatures of growth, against 47 K for guessing, and by 267 K (50%; +255 K) in 8 of decomposition, or 126 K (24%; +37 K) with graphite, against 86 K. Temperatures outside 50 to 650 °C count as those ends, and without graphite 9 of the 15 precursors didn't decompose below 650 °C. Most of the processes that grew the metal burn the ligands of Ru, Rh or Ir, and none confirms the model's growth from a chloride, or of a silicide or an aluminide.", "Against the tabulated enthalpies of 26 whole reactions of 12 precursors (halides, carbonyls and RuO₄), for each molecule of precursor, the mean absolute error was 1.57 eV (47% of the mean size) in rev-vdW-DF2, 1.59 (47%) in r²SCAN+rVV10, 1.94 (57%) in optB88-vdW and 1.76 (52%) in RPBE. Every one was too far uphill in every method, so the methods' spread doesn't show this error. VASP repeated three of them in all but RPBE, and was a further 0.05 to 0.36 eV uphill (2% to 13% of the error). In rev-vdW-DF2, 93 differences between them of over 0.3 eV (5.1 on average) were 15% off, and 95% had the right sign. So rev-vdW-DF2 missed our pass mark (0.5 eV and 15%). For 3 that burn two precursors' ligands, the mean absolute error was 5.53 eV (8.9% of the mean size) in rev-vdW-DF2, 4.46 (7.1%) in r²SCAN+rVV10, 5.67 (9.1%) in optB88-vdW and 4.88 (7.8%) in RPBE. So rev-vdW-DF2 missed our pass mark (the same).", "Against 15 barriers of small molecules on Ru, Rh, Ir and NiAl, derived from measurements (three are those of functionals that match molecular beams, one of them RPBE), the mean absolute error was 0.41 eV (46% of the mean size) in rev-vdW-DF2, 0.50 (55%) in r²SCAN+rVV10, 0.35 (39%) in optB88-vdW and 0.16 (18%) in RPBE. On average rev-vdW-DF2 put the 7 from the gas 0.56 eV (77%) too low, the 5 splittings on the surface 0.29 eV (31%) too low and the 3 recombinations 0.28 eV (22%) too high. In rev-vdW-DF2, 29 differences between them of over 0.2 eV (0.87 on average) were 58% off, and 86% had the right sign. So rev-vdW-DF2 missed our pass mark (0.2 eV and 25%, with differences under 50% off and 85% right in sign). RPBE met it. Trends between faces are barely tested. No measured case had a halogen, a precursor or a large ligand, or was on Mo or a silicide.", "Against 9 binding energies of H, O and small molecules on Ru, Rh and Ir, derived from measurements, the mean absolute error was 0.33 eV (29% of the mean size) in rev-vdW-DF2, 0.49 (43%) in r²SCAN+rVV10, 0.33 (29%) in optB88-vdW and 0.29 (25%) in RPBE. In rev-vdW-DF2, all of them were too strong. RPBE's error is mostly that of NH₃ and two alkanes, which it binds too weakly or not at all. In rev-vdW-DF2, 7 differences between them of over 0.2 eV (0.61 on average) were 25% off, and 100% had the right sign. So rev-vdW-DF2 missed our pass mark (0.2 eV and 25%, with differences under 50% off and 85% right in sign). Trends between faces are barely tested. No measured case had a halogen, a precursor or a large ligand, or was on Mo or a compound."], "this_network": {"fragments": 104, "steps": {"with a saddle": 154, "with an estimated top": 4}, "layers": 13}, "how_steps_are_given": "Each functional's list is the reaction energy and the barrier (electronic, in eV), and log10 of the rate constant per second at 200, 300 and 400 °C. All are for the bare face, and count from reactants that lie apart, so crowding changes them. A rate is the constant times each reactant's coverage, and a landing's is for one site at its dose's pressure. The bonds and the prefactor are rev-vdW-DF2's, and the prefactor goes with the electronic barrier at 300 °C. The lists of fastest steps rank only scissions, chosen transfers and desorption, and not additions or most other reverse steps, which may be faster.", "cycle": {"simulation": "rev-vdW-DF2's at 475 °C", "outcome": "self-limited growth, with solid C favoured", "its last cycle's balance for each Ru atom, to two figures, without traces but with side reactions, which an endless supply of gas can make huge": "Ru(CH2CHCH2)2(cod)(g) + 5200 (CH3)2NNH2(g) → Ru(s) + 36 CH3NCH2(g) + 10000 HCN(g) + 16000 H2(g) + 11 N2(g)", "route": "One closed route along that cycle's net flows, for one unit of Ru. Others run beside it, so its net reaction needn't be the balance.", "net": {"reaction": "Ru(CH2CHCH2)2(cod)(g) + 14 (CH3)2NNH2(g) → Ru(s) + 14 CH3NCH2(g) + 14 HCN(g) + 25 H2(g)", "electronic energy, and free energy at 200, 300 and 400 °C with each gas at 1 bar, in eV": {"rev-vdW-DF2": [26.36, -7.44, -12.99, -18.61], "r²SCAN+rVV10": [30.31, -3.49, -9.04, -14.67], "optB88-vdW": [24.26, -9.54, -15.09, -20.72], "RPBE": [19.37, -14.42, -19.97, -25.6]}, "agreement": "The functionals agree on the sign at 300 °C, where they differ by up to 10.93 eV, or 77% of its mean size.", "by_other_methods": {"about": "Enthalpy at 298 K, partly from measurement. The gases and the solid's free atoms are in each method, in Gaussians, with rev-vdW-DF2's vibrations. The atoms condense by their elements' measured enthalpies of sublimation (CRC Handbook, 2000), and a compound forms from its elements in rev-vdW-DF2. It has no spin–orbit coupling, whose lowering of a heavy atom would put deposition further downhill. No rate or simulation uses it. Against the tabulated enthalpies of 12 reductions of gaseous halides and oxides by H₂, the mean absolute error was 0.46 eV (20% of the mean size) in ωB97M-V, 0.55 (23%) in ωB97M(2) and 0.35 (15%) in CCSD(T). So ωB97M-V missed our pass mark (0.5 eV and 15%). On the 26 reactions by which the slabs' methods were checked, the mean absolute error was 0.72 eV (21% of the mean size) in ωB97M-V, 0.85 (25%) in ωB97M(2) and 0.32 (9.4%) in CCSD(T). On the 3 that burn ligands, the mean absolute error was 1.68 eV (2.7% of the mean size) in ωB97M-V, 1.68 (2.7%) in ωB97M(2) and 0.32 (2.1%) in CCSD(T) (on the 1 that gave a value). No scored case had Rh or Ir.", "enthalpy_at_25_°C_eV": {"CCSD(T)": 16.57, "ωB97M-V": 19.01, "ωB97M(2)": 18.54}}}, "doses": [{"dose": "Ru(CH2CHCH2)2(cod)", "sum": "Ru(CH2CHCH2)2(cod)(g) + C2* → Ru(s) + 4 CCHCHC* + 7 H2(g)", "steps": [{"step": "Ru(CH2CHCH2)2(cod)(g) → Ru(CH2CHCH2)2(cod)*", "rev-vdW-DF2": [-1.47, 0.0, 3.7, 3.6, 3.6], "r²SCAN+rVV10": [-1.88, 0.0, 3.7, 3.6, 3.6], "optB88-vdW": [-1.45, 0.0, 3.7, 3.6, 3.6], "RPBE": [0.48, 0.48, -5.5, -4.6, -4.0]}, {"step": "Ru(CH2CHCH2)2(cod)* → Ru(CH2CHCH2)(CH2CHCH)(cod)* + H*", "rev-vdW-DF2": [-2.58, 0.21, 11.8, 12.0, 12.2], "r²SCAN+rVV10": [-2.92, 0.23, 11.6, 11.8, 12.0], "optB88-vdW": [-2.2, 0.25, 11.3, 11.6, 11.8], "RPBE": [-1.27, 0.24, 11.5, 11.7, 11.9], "bonds_at_the_saddle": "C–H 1.54 Å", "log10_prefactor": 13.8}, {"step": "Ru(CH2CHCH2)(CH2CHCH)(cod)* → Ru(CH2CHCH2)(cod)* + CH2CHCH*", "rev-vdW-DF2": [-0.14, 0.71, 6.0, 7.4, 8.3], "r²SCAN+rVV10": [-0.21, 0.73, 5.7, 7.2, 8.2], "optB88-vdW": [-0.05, 0.67, 6.4, 7.7, 8.6], "RPBE": [-0.31, 0.48, 8.5, 9.4, 10.1], "bonds_at_the_saddle": "Ru–C 2.96 Å", "log10_prefactor": 13.6}, {"step": "Ru(CH2CHCH2)(cod)* → Ru(cod)* + CH2CHCH2*", "rev-vdW-DF2": [-0.22, 0.23, 11.2, 11.7, 12.0], "r²SCAN+rVV10": [-0.25, 0.27, 10.8, 11.3, 11.7], "optB88-vdW": [-0.23, 0.16, 12.0, 12.3, 12.5], "RPBE": [-0.41, 0.08, 12.8, 13.0, 13.1], "bonds_at_the_saddle": "Ru–C 3.07 Å", "log10_prefactor": 13.7}, {"step": "Ru(cod)* → Ru(cyclo[CCH2CH2CHCHCH2CH2CH])* + H*", "rev-vdW-DF2": [-0.49, 0.21, 11.7, 11.9, 12.0], "r²SCAN+rVV10": [-0.56, 0.21, 11.7, 11.9, 12.0], "optB88-vdW": [-0.36, 0.32, 10.6, 11.0, 11.2], "RPBE": [-0.09, 0.35, 10.3, 10.7, 11.0], "bonds_at_the_saddle": "C–H 1.53 Å", "log10_prefactor": 13.7}, {"step": "Ru(cyclo[CCH2CH2CHCHCH2CH2CH])* → Ru* + cyclo[CCH2CH2CHCHCH2CH2CH]*", "note": "Its top isn't a converged saddle, but is held where a learned potential's was.", "rev-vdW-DF2": [-0.08, 1.02, 2.7, 4.5, 5.8], "r²SCAN+rVV10": [-0.18, 1.01, 2.8, 4.5, 5.8], "optB88-vdW": [0.08, 1.02, 2.7, 4.5, 5.8], "RPBE": [0.38, 1.38, -1.1, 1.3, 3.1], "log10_prefactor": 13.4}, {"step": "cyclo[CCH2CH2CHCHCH2CH2CH]* → cyclo[CCCH2CH2CHCHCH2CH2]* + H*", "rev-vdW-DF2": [-0.56, 0.07, 13.0, 13.1, 13.1], "r²SCAN+rVV10": [-0.59, 0.08, 13.0, 13.1, 13.1], "optB88-vdW": [-0.55, 0.08, 13.0, 13.1, 13.1], "RPBE": [-0.55, 0.06, 13.0, 13.1, 13.1], "bonds_at_the_saddle": "C–H 1.49 Å", "log10_prefactor": 13.7}, {"step": "cyclo[CCCH2CH2CHCHCH2CH2]* → cyclo[CCCH2CH2CHCHCH2CH]* + H*", "rev-vdW-DF2": [-0.34, 0.29, 11.2, 11.5, 11.8], "r²SCAN+rVV10": [-0.36, 0.3, 11.1, 11.4, 11.7], "optB88-vdW": [-0.2, 0.44, 9.6, 10.2, 10.7], "RPBE": [-0.14, 0.49, 9.1, 9.8, 10.3], "bonds_at_the_saddle": "C–H 1.57 Å", "log10_prefactor": 14.1}, {"step": "cyclo[CCCH2CH2CHCHCH2CH]* → cyclo[CCCH2CH2CCHCH2CH]* + H*", "rev-vdW-DF2": [-0.15, 0.31, 11.0, 11.4, 11.7], "r²SCAN+rVV10": [-0.15, 0.32, 10.8, 11.3, 11.6], "optB88-vdW": [-0.11, 0.34, 10.6, 11.1, 11.4], "RPBE": [-0.08, 0.37, 10.3, 10.9, 11.2], "bonds_at_the_saddle": "C–H 1.64 Å", "log10_prefactor": 14.1}, {"step": "cyclo[CCCH2CH2CCHCH2CH]* → cyclo[CCCH2CH2CCCH2CH]* + H*", "rev-vdW-DF2": [-0.38, 0.26, 11.3, 11.7, 11.9], "r²SCAN+rVV10": [-0.47, 0.22, 11.8, 12.1, 12.3], "optB88-vdW": [-0.32, 0.32, 10.7, 11.2, 11.5], "RPBE": [-0.32, 0.32, 10.8, 11.2, 11.5], "bonds_at_the_saddle": "C–H 1.50 Å", "log10_prefactor": 14.0}, {"step": "cyclo[CCCH2CH2CCCH2CH]* → CCH2CH2CCCH2CHC*", "rev-vdW-DF2": [-0.95, 0.44, 8.4, 9.2, 9.7], "r²SCAN+rVV10": [-1.05, 0.43, 8.5, 9.3, 9.8], "optB88-vdW": [-0.97, 0.46, 8.2, 9.0, 9.6], "RPBE": [-1.09, 0.41, 8.7, 9.4, 9.9], "bonds_at_the_saddle": "C–C 1.92 Å", "log10_prefactor": 13.0}, {"step": "CCH2CH2CCCH2CHC* → CCH2CH2CCCHCHC* + H*", "rev-vdW-DF2": [-0.16, 0.68, 7.8, 8.8, 9.5], "r²SCAN+rVV10": [-0.22, 0.69, 7.8, 8.8, 9.5], "optB88-vdW": [-0.06, 0.84, 6.2, 7.4, 8.4], "RPBE": [-0.02, 0.82, 6.4, 7.6, 8.5], "bonds_at_the_saddle": "C–H 1.55 Å", "log10_prefactor": 14.8}, {"step": "CCH2CH2CCCHCHC* → CCHCH2CCCHCHC* + H*", "rev-vdW-DF2": [-0.14, 0.5, 8.7, 9.5, 10.0], "r²SCAN+rVV10": [-0.2, 0.46, 9.1, 9.8, 10.3], "optB88-vdW": [-0.07, 0.58, 7.8, 8.8, 9.4], "RPBE": [0.02, 0.67, 6.9, 8.0, 8.7], "bonds_at_the_saddle": "C–H 1.56 Å", "log10_prefactor": 13.9}, {"step": "CCHCH2CCCHCHC* → CCH2CHC* + CCHCHC*", "rev-vdW-DF2": [-0.5, 0.86, 4.6, 6.2, 7.2], "r²SCAN+rVV10": [-0.59, 0.9, 4.2, 5.8, 6.9], "optB88-vdW": [-0.45, 0.92, 4.1, 5.7, 6.8], "RPBE": [-0.54, 0.88, 4.4, 6.0, 7.0], "bonds_at_the_saddle": "C–C 1.90 Å", "log10_prefactor": 13.7}, {"step": "CCH2CHC* → CCHCHC* + H*", "rev-vdW-DF2": [-0.41, 0.36, 10.3, 10.8, 11.1], "r²SCAN+rVV10": [-0.47, 0.34, 10.6, 11.0, 11.3], "optB88-vdW": [-0.33, 0.46, 9.3, 9.9, 10.4], "RPBE": [-0.29, 0.48, 9.1, 9.8, 10.3], "bonds_at_the_saddle": "C–H 1.50 Å", "log10_prefactor": 14.0}, {"step": "CH2CHCH2* → CH2CHCH* + H*", "rev-vdW-DF2": [-0.32, 0.31, 10.7, 11.1, 11.4], "r²SCAN+rVV10": [-0.4, 0.27, 11.1, 11.4, 11.7], "optB88-vdW": [-0.25, 0.38, 10.0, 10.5, 10.9], "RPBE": [-0.26, 0.36, 10.2, 10.7, 11.0], "bonds_at_the_saddle": "C–H 1.56 Å", "log10_prefactor": 13.8}, {"step": "CH2CHCH* → CH2CHC* + H*", "times": "2", "rev-vdW-DF2": [-0.35, 0.23, 11.4, 11.7, 11.9], "r²SCAN+rVV10": [-0.4, 0.23, 11.4, 11.7, 12.0], "optB88-vdW": [-0.33, 0.25, 11.2, 11.5, 11.8], "RPBE": [-0.34, 0.23, 11.4, 11.7, 11.9], "bonds_at_the_saddle": "C–H 1.57 Å", "log10_prefactor": 13.8}, {"step": "CH2CHC* → CHCHC* + H*", "times": "2", "rev-vdW-DF2": [-0.23, 0.33, 10.7, 11.1, 11.4], "r²SCAN+rVV10": [-0.26, 0.33, 10.7, 11.1, 11.4], "optB88-vdW": [-0.18, 0.38, 10.1, 10.7, 11.0], "RPBE": [-0.17, 0.38, 10.1, 10.7, 11.1], "bonds_at_the_saddle": "C–H 1.59 Å", "log10_prefactor": 14.0}, {"step": "C2* → 2 C*", "rev-vdW-DF2": [-0.74, 1.15, 1.1, 3.2, 4.6], "r²SCAN+rVV10": [-0.87, 1.17, 0.9, 3.0, 4.5], "optB88-vdW": [-0.73, 1.16, 1.0, 3.1, 4.6], "RPBE": [-0.68, 1.16, 1.0, 3.1, 4.6], "bonds_at_the_saddle": "C–C 2.03 Å", "log10_prefactor": 13.3}, {"step": "CHCHC* + C* → CCHCHC*", "times": "2", "rev-vdW-DF2": [-0.28, 1.02, 2.0, 3.9, 5.3], "r²SCAN+rVV10": [-0.14, 1.16, 0.5, 2.7, 4.2], "optB88-vdW": [-0.3, 1.04, 1.8, 3.8, 5.1], "RPBE": [-0.34, 1.01, 2.1, 4.0, 5.4], "bonds_at_the_saddle": "C–C 2.00 Å", "log10_prefactor": 12.9}, {"step": "2 H* → H2*, with no saddle by assumption", "times": "7", "note": "Many starts of H2* fell apart as they relaxed on the learned potential PET-MAD, so the simulation lets it split and rejoin with no saddle, beside any path that has one. DFT didn't test that.", "reaction_energy_eV": {"rev-vdW-DF2": 0.71, "r²SCAN+rVV10": 0.77, "optB88-vdW": 0.67, "RPBE": 0.66}}, {"step": "H2* → H2(g)", "times": "7", "rev-vdW-DF2": [0.52, 0.52, 9.1, 9.9, 10.5], "r²SCAN+rVV10": [0.69, 0.69, 7.3, 8.5, 9.3], "optB88-vdW": [0.44, 0.44, 9.9, 10.6, 11.1], "RPBE": [0.28, 0.28, 11.6, 12.0, 12.3], "log10_prefactor": 14.5}, {"step": "Ru* → Ru(s)", "reaction_energy_eV": {"rev-vdW-DF2": -1.34, "r²SCAN+rVV10": -1.37, "optB88-vdW": -1.26, "RPBE": -1.24}}]}, {"dose": "(CH3)2NNH2", "sum": "14 (CH3)2NNH2(g) + 4 CCHCHC* → 14 CH3NCH2(g) + 14 HCN(g) + 18 H2(g) + C2*", "steps": [{"step": "(CH3)2NNH2(g) → (CH3)2NNH2*", "times": "14", "rev-vdW-DF2": [-1.81, 0.0, 5.0, 5.0, 4.9], "r²SCAN+rVV10": [-2.06, 0.0, 5.0, 5.0, 4.9], "optB88-vdW": [-1.81, 0.0, 5.0, 5.0, 4.9], "RPBE": [-0.49, 0.0, 4.5, 3.9, 3.4]}, {"step": "(CH3)2NNH2* → N(CH3)2* + NH2*", "times": "14", "rev-vdW-DF2": [-1.45, 0.34, 10.3, 10.8, 11.2], "r²SCAN+rVV10": [-1.55, 0.44, 9.3, 10.0, 10.4], "optB88-vdW": [-1.44, 0.3, 10.7, 11.2, 11.5], "RPBE": [-1.33, 0.34, 10.3, 10.8, 11.2], "bonds_at_the_saddle": "N–N 1.93 Å", "log10_prefactor": 13.8}, {"step": "CCHCHC* → CHCHC* + C*", "times": "4", "rev-vdW-DF2": [0.28, 1.3, -0.4, 1.9, 3.6], "r²SCAN+rVV10": [0.14, 1.3, -0.4, 2.0, 3.6], "optB88-vdW": [0.3, 1.33, -0.7, 1.7, 3.4], "RPBE": [0.34, 1.35, -1.0, 1.5, 3.2], "bonds_at_the_saddle": "C–C 2.00 Å", "log10_prefactor": 13.4}, {"step": "N(CH3)2* → CH3NCH2* + H*", "times": "14", "rev-vdW-DF2": [-0.37, 0.41, 9.7, 10.3, 10.7], "r²SCAN+rVV10": [-0.37, 0.44, 9.4, 10.0, 10.5], "optB88-vdW": [-0.3, 0.49, 8.9, 9.6, 10.1], "RPBE": [-0.29, 0.46, 9.1, 9.8, 10.3], "bonds_at_the_saddle": "C–H 1.50 Å", "log10_prefactor": 13.9}, {"step": "CH3NCH2* → CH3NCH2(g)", "times": "14", "rev-vdW-DF2": [1.98, 1.98, -2.6, 0.9, 3.4], "r²SCAN+rVV10": [2.19, 2.19, -4.9, -0.9, 1.8], "optB88-vdW": [1.92, 1.92, -2.0, 1.4, 3.8], "RPBE": [0.87, 0.87, 9.2, 10.7, 11.7], "log10_prefactor": 18.3}, {"step": "CHCHC* → CCHC* + H*", "times": "4", "rev-vdW-DF2": [0.09, 0.65, 7.6, 8.6, 9.3], "r²SCAN+rVV10": [0.06, 0.66, 7.5, 8.5, 9.2], "optB88-vdW": [0.17, 0.73, 6.7, 7.9, 8.7], "RPBE": [0.14, 0.7, 7.0, 8.1, 8.9], "bonds_at_the_saddle": "C–H 1.67 Å", "log10_prefactor": 14.3}, {"step": "CCHC* → CHC* + C*", "times": "4", "rev-vdW-DF2": [-0.33, 0.91, 4.3, 5.9, 7.1], "r²SCAN+rVV10": [-0.47, 0.86, 4.7, 6.3, 7.4], "optB88-vdW": [-0.3, 0.95, 3.9, 5.6, 6.8], "RPBE": [-0.27, 0.96, 3.7, 5.5, 6.7], "bonds_at_the_saddle": "C–C 1.90 Å", "log10_prefactor": 13.9}, {"step": "CHC* → CH* + C*", "times": "3", "rev-vdW-DF2": [-0.3, 1.04, 2.1, 3.9, 5.3], "r²SCAN+rVV10": [-0.41, 1.07, 1.8, 3.7, 5.1], "optB88-vdW": [-0.32, 1.03, 2.2, 4.0, 5.4], "RPBE": [-0.26, 1.05, 2.0, 3.9, 5.2], "bonds_at_the_saddle": "C–C 2.12 Å", "log10_prefactor": 13.1}, {"step": "CHC* → C2* + H*", "rev-vdW-DF2": [0.48, 1.31, 0.7, 2.9, 4.5], "r²SCAN+rVV10": [0.42, 1.31, 0.7, 2.9, 4.5], "optB88-vdW": [0.52, 1.35, 0.3, 2.6, 4.2], "RPBE": [0.55, 1.37, 0.0, 2.4, 4.0], "bonds_at_the_saddle": "C–H 1.60 Å", "log10_prefactor": 14.4}, {"step": "NH2* → NH* + H*", "times": "14", "rev-vdW-DF2": [-0.68, 0.69, 7.2, 8.2, 9.0], "r²SCAN+rVV10": [-0.77, 0.69, 7.2, 8.2, 9.0], "optB88-vdW": [-0.62, 0.75, 6.6, 7.7, 8.5], "RPBE": [-0.55, 0.79, 6.1, 7.3, 8.2], "bonds_at_the_saddle": "N–H 1.36 Å", "log10_prefactor": 14.3}, {"step": "NH* → H* + N*", "times": "14", "rev-vdW-DF2": [-0.18, 1.07, 3.3, 5.1, 6.3], "r²SCAN+rVV10": [-0.25, 1.1, 3.0, 4.8, 6.1], "optB88-vdW": [-0.13, 1.12, 2.9, 4.7, 6.0], "RPBE": [-0.15, 1.09, 3.2, 5.0, 6.2], "bonds_at_the_saddle": "N–H 1.44 Å", "log10_prefactor": 14.5}, {"step": "CH* + N* → HCN*", "times": "3", "rev-vdW-DF2": [1.1, 1.74, -5.2, -1.9, 0.4], "r²SCAN+rVV10": [1.22, 1.9, -6.9, -3.3, -0.8], "optB88-vdW": [1.12, 1.76, -5.4, -2.1, 0.2], "RPBE": [1.07, 1.7, -4.8, -1.6, 0.6], "bonds_at_the_saddle": "C–N 1.88 Å", "log10_prefactor": 13.4}, {"step": "C* + N* → CN*", "times": "11", "rev-vdW-DF2": [0.95, 2.32, -10.8, -6.6, -3.6], "r²SCAN+rVV10": [1.06, 2.52, -13.0, -8.4, -5.1], "optB88-vdW": [0.9, 2.32, -10.9, -6.6, -3.6], "RPBE": [0.79, 2.24, -10.0, -5.8, -2.9], "bonds_at_the_saddle": "C–N 1.90 Å", "log10_prefactor": 13.8}, {"step": "CN* + H* → HCN*", "times": "11", "rev-vdW-DF2": [0.1, 0.85, 4.3, 5.9, 7.0], "r²SCAN+rVV10": [0.2, 0.9, 3.7, 5.4, 6.6], "optB88-vdW": [0.11, 0.86, 4.2, 5.8, 6.9], "RPBE": [0.16, 0.84, 4.4, 6.0, 7.1], "bonds_at_the_saddle": "C–H 1.47 Å", "log10_prefactor": 13.4}, {"step": "HCN* → HCN(g)", "times": "14", "rev-vdW-DF2": [2.05, 2.05, -4.6, -0.9, 1.7], "r²SCAN+rVV10": [2.3, 2.3, -7.3, -3.1, -0.2], "optB88-vdW": [1.86, 1.86, -2.7, 0.7, 3.1], "RPBE": [1.21, 1.21, 4.3, 6.4, 8.0], "log10_prefactor": 17.1}, {"step": "2 H* → H2*, with no saddle by assumption", "times": "18", "values": "as above"}, {"step": "H2* → H2(g)", "times": "18", "values": "as above"}]}]}, "competing_reactions": {"fastest_steps_of_each_reactant_and_ligand": {"Ru(CH2CHCH2)2(cod)*": [{"step": "Ru(CH2CHCH2)2(cod)* → Ru(CH2CHCH2)(CH2CCH2)(cod)* + H*", "rev-vdW-DF2": [-2.12, 0.35, 11.9, 12.1, 12.3], "r²SCAN+rVV10": [-2.43, 0.32, 12.2, 12.4, 12.5], "optB88-vdW": [-1.65, 0.52, 10.1, 10.6, 11.0], "RPBE": [-0.76, 1.12, 3.8, 5.4, 6.5], "bonds_at_the_saddle": "C–H 1.38 Å", "log10_prefactor": 15.2}, {"step": "Ru(CH2CHCH2)2(cod)* → Ru(CH2CHCH2)(CH2CHCH)(cod)* + H*", "values": "as above"}, {"step": "Ru(CH2CHCH2)2(cod)* → Ru(CH2CHCH2)(cod)* + CH2CHCH2*", "note": "Its top isn't a converged saddle, but is held where a learned potential's was.", "rev-vdW-DF2": [-2.39, 0.43, 9.5, 10.2, 10.7], "r²SCAN+rVV10": [-2.73, 0.46, 9.3, 10.0, 10.5], "optB88-vdW": [-2.0, 0.44, 9.5, 10.2, 10.7], "RPBE": [-1.31, 0.44, 9.5, 10.2, 10.7], "log10_prefactor": 14.0}, {"step": "Ru(CH2CHCH2)2(cod)* → Ru(CH2CHCH2)2(cod)(g)", "rev-vdW-DF2": [1.47, 1.47, 1.4, 4.2, 6.1], "r²SCAN+rVV10": [1.88, 1.88, -3.0, 0.6, 3.0], "optB88-vdW": [1.45, 1.45, 1.6, 4.3, 6.2], "RPBE": [-0.48, 0.0, 13.0, 13.1, 13.1], "log10_prefactor": 17.1}], "(CH3)2NNH2*": [{"step": "(CH3)2NNH2* → N(CH3)2* + NH2*", "values": "as above"}, {"step": "(CH3)2NNH2* → CH3N(CH2)NH2* + H*", "rev-vdW-DF2": [-0.5, 0.55, 8.1, 8.9, 9.5], "r²SCAN+rVV10": [-0.57, 0.54, 8.2, 9.0, 9.5], "optB88-vdW": [-0.39, 0.66, 7.0, 7.9, 8.6], "RPBE": [-0.31, 0.7, 6.5, 7.6, 8.3], "bonds_at_the_saddle": "C–H 1.45 Å", "log10_prefactor": 13.7}, {"step": "(CH3)2NNH2* → (CH3)2NNH2(g)", "rev-vdW-DF2": [1.81, 1.81, -0.5, 2.6, 4.8], "r²SCAN+rVV10": [2.06, 2.06, -3.3, 0.4, 2.9], "optB88-vdW": [1.81, 1.81, -0.5, 2.6, 4.8], "RPBE": [0.49, 0.49, 13.0, 13.1, 13.1], "log10_prefactor": 18.5}], "CH2CHCH2*": [{"step": "CH2CHCH2* → CH2CHCH* + H*", "values": "as above"}, {"step": "CH2CHCH2* → CH2CCH2* + H*", "rev-vdW-DF2": [-0.11, 0.4, 9.6, 10.3, 10.7], "r²SCAN+rVV10": [-0.1, 0.45, 9.2, 9.9, 10.4], "optB88-vdW": [-0.12, 0.36, 10.1, 10.7, 11.1], "RPBE": [-0.14, 0.32, 10.5, 11.0, 11.3], "bonds_at_the_saddle": "C–H 1.62 Å", "log10_prefactor": 13.8}], "cod*": [{"step": "cod* → cyclo[CCH2CH2CHCHCH2CH2CH]* + H*", "rev-vdW-DF2": [-0.43, 0.15, 12.5, 12.6, 12.7], "r²SCAN+rVV10": [-0.47, 0.15, 12.5, 12.6, 12.7], "optB88-vdW": [-0.38, 0.2, 12.0, 12.2, 12.4], "RPBE": [-0.34, 0.22, 11.8, 12.0, 12.2], "bonds_at_the_saddle": "C–H 1.54 Å", "log10_prefactor": 14.0}, {"step": "cod* → cod(g)", "rev-vdW-DF2": [2.36, 2.36, -7.3, -2.7, 0.5], "r²SCAN+rVV10": [2.85, 2.85, -12.5, -7.0, -3.1], "optB88-vdW": [2.04, 2.04, -3.9, 0.2, 3.0], "RPBE": [0.11, 0.11, 13.0, 13.1, 13.1], "log10_prefactor": 18.1}]}, "the_precursor_alone": {"about": "One dose and purge of the precursor on the clean face at 400 °C, in rev-vdW-DF2's simulation.", "gases_given_off_less_taken_up_per_nm2": {"H2(g)": 9.4, "Ru(CH2CHCH2)2(cod)(g)": -1.2}, "left_on_each_nm2": {"CCHCHC*": 4.4}, "one_of_its_routes": "Ru(CH2CHCH2)2(cod)(g) → Ru(s) + 7/2 CCHCHC* + 15/2 H2(g)", "steps": [{"step": "Ru(CH2CHCH2)2(cod)(g) → Ru(CH2CHCH2)2(cod)*", "values": "as above"}, {"step": "Ru(CH2CHCH2)2(cod)* → Ru(CH2CHCH2)(CH2CCH2)(cod)* + H*", "times": "1/2", "values": "as above"}, {"step": "Ru(CH2CHCH2)2(cod)* → Ru(CH2CHCH2)(CH2CHCH)(cod)* + H*", "times": "1/2", "values": "as above"}, {"step": "Ru(CH2CHCH2)(CH2CCH2)(cod)* → Ru(CH2CHCH2)(cod)* + CH2CCH2*", "times": "1/2", "rev-vdW-DF2": [-0.38, 0.45, 7.4, 8.4, 9.1], "r²SCAN+rVV10": [-0.39, 0.52, 6.7, 7.8, 8.6], "optB88-vdW": [-0.46, 0.32, 8.9, 9.6, 10.1], "RPBE": [-0.69, 0.3, 9.0, 9.7, 10.2], "bonds_at_the_saddle": "Ru–C 3.10 Å", "log10_prefactor": 12.4}, {"step": "Ru(CH2CHCH2)(CH2CHCH)(cod)* → Ru(CH2CHCH2)(cod)* + CH2CHCH*", "times": "1/2", "values": "as above"}, {"step": "Ru(CH2CHCH2)(cod)* → Ru(cod)* + CH2CHCH2*", "values": "as above"}, {"step": "Ru(cod)* → Ru(cyclo[CCH2CH2CHCHCH2CH2CH])* + H*", "values": "as above"}, {"step": "Ru(cyclo[CCH2CH2CHCHCH2CH2CH])* → Ru* + cyclo[CCH2CH2CHCHCH2CH2CH]*", "values": "as above"}, {"step": "cyclo[CCH2CH2CHCHCH2CH2CH]* → cyclo[CCCH2CH2CHCHCH2CH2]* + H*", "values": "as above"}, {"step": "cyclo[CCCH2CH2CHCHCH2CH2]* → cyclo[CCCH2CH2CHCHCH2CH]* + H*", "values": "as above"}, {"step": "cyclo[CCCH2CH2CHCHCH2CH]* → cyclo[CCCH2CH2CCHCH2CH]* + H*", "values": "as above"}, {"step": "cyclo[CCCH2CH2CCHCH2CH]* → cyclo[CCCH2CH2CCCH2CH]* + H*", "values": "as above"}, {"step": "cyclo[CCCH2CH2CCCH2CH]* → CCH2CH2CCCH2CHC*", "values": "as above"}, {"step": "CCH2CH2CCCH2CHC* → CCH2CH2CCCHCHC* + H*", "values": "as above"}, {"step": "CCH2CH2CCCHCHC* → CCHCH2CCCHCHC* + H*", "values": "as above"}, {"step": "CCHCH2CCCHCHC* → CCH2CHC* + CCHCHC*", "values": "as above"}, {"step": "CCH2CHC* → CCHCHC* + H*", "values": "as above"}, {"step": "CH2CHCH2* → CH2CHCH* + H*", "values": "as above"}, {"step": "CH2CCH2* → CH2CCH* + H*", "times": "1/2", "rev-vdW-DF2": [-0.5, 0.41, 9.6, 10.2, 10.7], "r²SCAN+rVV10": [-0.56, 0.44, 9.4, 10.0, 10.5], "optB88-vdW": [-0.38, 0.46, 9.1, 9.8, 10.3], "RPBE": [-0.44, 0.44, 9.3, 10.0, 10.4], "bonds_at_the_saddle": "C–H 1.62 Å", "log10_prefactor": 13.8}, {"step": "CH2CHCH* → CH2CHC* + H*", "times": "3/2", "values": "as above"}, {"step": "CH2CCH* → CH2C* + CH*", "times": "1/2", "rev-vdW-DF2": [-0.5, 0.78, 4.8, 6.2, 7.2], "r²SCAN+rVV10": [-0.6, 0.8, 4.5, 6.0, 7.0], "optB88-vdW": [-0.54, 0.76, 5.0, 6.4, 7.4], "RPBE": [-0.48, 0.77, 4.9, 6.3, 7.3], "bonds_at_the_saddle": "C–C 2.04 Å", "log10_prefactor": 13.1}, {"step": "CH2CHC* → CHCHC* + H*", "times": "3/2", "values": "as above"}, {"step": "CH2C* → CHC* + H*", "times": "1/2", "rev-vdW-DF2": [-0.1, 0.81, 6.2, 7.5, 8.4], "r²SCAN+rVV10": [-0.18, 0.77, 6.6, 7.8, 8.7], "optB88-vdW": [0.03, 0.94, 4.8, 6.3, 7.4], "RPBE": [0.05, 0.93, 4.9, 6.4, 7.4], "bonds_at_the_saddle": "C–H 1.48 Å", "log10_prefactor": 14.6}, {"step": "CHC* → CH* + C*", "times": "1/2", "values": "as above"}, {"step": "CH* → C* + H*", "rev-vdW-DF2": [0.05, 0.84, 5.2, 6.6, 7.6], "r²SCAN+rVV10": [-0.04, 0.82, 5.4, 6.8, 7.8], "optB88-vdW": [0.11, 0.9, 4.6, 6.1, 7.2], "RPBE": [0.12, 0.9, 4.7, 6.2, 7.2], "bonds_at_the_saddle": "C–H 1.62 Å", "log10_prefactor": 14.1}, {"step": "CHCHC* + C* → CCHCHC*", "times": "3/2", "values": "as above"}, {"step": "2 H* → H2*, with no saddle by assumption", "times": "15/2", "values": "as above"}, {"step": "H2* → H2(g)", "times": "15/2", "values": "as above"}, {"step": "Ru* → Ru(s)", "values": "as above"}]}, "by_thermodynamics": {"about": "Each reactant's most favourable overall reaction by itself or with the film, whatever its rate, among the calculated solids and this network's gases, by rev-vdW-DF2's free energy at 300 °C.", "Ru(CH2CHCH2)2(cod)": {"reaction": "Ru(CH2CHCH2)2(cod)(g) → Ru(s) + 17/2 C(s) + 11/2 CH4(g)", "electronic energy, and free energy at 200, 300 and 400 °C with each gas at 1 bar, in eV": {"rev-vdW-DF2": [-6.22, -9.61, -10.24, -10.86], "r²SCAN+rVV10": [-6.38, -9.77, -10.4, -11.01], "optB88-vdW": [-6.31, -9.7, -10.33, -10.94], "RPBE": [-6.24, -9.63, -10.26, -10.87]}, "agreement": "The functionals agree on the sign at 300 °C, where they differ by up to 0.16 eV, or 2% of its mean size."}, "(CH3)2NNH2": {"reaction": "(CH3)2NNH2(g) → N2(g) + 2 CH4(g)", "electronic energy, and free energy at 200, 300 and 400 °C with each gas at 1 bar, in eV": {"rev-vdW-DF2": [-1.71, -3.26, -3.54, -3.81], "r²SCAN+rVV10": [-1.76, -3.32, -3.59, -3.87], "optB88-vdW": [-1.83, -3.38, -3.66, -3.94], "RPBE": [-2.3, -3.86, -4.13, -4.41]}, "agreement": "The functionals agree on the sign at 300 °C, where they differ by up to 0.59 eV, or 16% of its mean size."}}, "decomposition_in_the_gas": {"method": "Single points in Gaussian bases in our DFT code, on PBE0-D3(BJ) structures, for the single steps that a search with the learned potential OrbMol-v2 found likeliest. Saddles have transition-state theory's rates, and bonds that break without one a ceiling, from rejoining at every collision. The rates are for 10 Pa of the vapour in 100 Pa of N2, and are forward ones alone, so less is lost where the products rejoin. Surfaces, chains and routes of several steps aren't counted, and can be far faster. Against 5 measured rates of silanes' and aluminium alkyls' eliminations at high pressure, the rates were off by a mean factor of 18.1 in ωB97M-V, 19.8 in PBE0-D3(BJ) and 86.0 in r²SCAN-D4. As free-energy barriers, in ωB97M-V, 8 differences between them of over 0.2 eV (0.68 on average) were 29% off, and 100% had the right sign. So ωB97M-V missed our pass mark (tenfold, with differences under 50% off and 85% right in sign). No transition metal's rate was checked, nor the slowing at low pressure. These rates aren't in the simulation.", "Ru(CH2CHCH2)2(cod)": {"fastest_at_400_°C": "Ru(CH2CHCH2)2(cod) → Ru(CH2CHCH2)2 + cod", "doubts": ["A cyclic diene can pass its hydrogens to the metal and on to another ligand, or lose them as H2, in several steps, which the total lacks.", "Some of these results are doubtful; see the notes after them."], "log10 of a ceiling on the calculated channels' forward rate per second at 200, 300 and 400 °C": {"ωB97M-V": [-3.5, 0.9, 3.9], "PBE0-D3(BJ)": [-3.3, 1.1, 4.2], "r²SCAN-D4": [-2.5, 1.7, 4.6], "ωB97M(2)": [-7.9, -2.9, 0.6], "CCSD(T)": [-6.0, -1.3, 2.0]}, "notes_on_the_results": {"doubts": ["ωB97M-V's energy of Ru(CH2CHCH2)2(cod) → Ru(CH2CHCH2)2 + cod is 29 kJ/mol below CCSD(T)'s 273 (both electronic), so the main value is unsure.", "The energy of Ru(CH2CHCH2)2(cod) → Ru(CH2CHCH2)2 + cod by ωB97M(2) lies 37 kJ/mol outside the other functionals' 244 to 254 (all electronic). Either side may be wrong."]}}, "(CH3)2NNH2": {"fastest_at_400_°C": "(CH3)2NNH2 → N(CH3)2 + NH2", "log10 of a ceiling on the calculated channels' forward rate per second at 200, 300 and 400 °C": {"ωB97M-V": [-9.6, -4.9, -1.7], "PBE0-D3(BJ)": [-8.5, -4.0, -1.1], "r²SCAN-D4": [-6.3, -2.5, 0.1], "ωB97M(2)": [-10.2, -5.3, -2.0], "CCSD(T)": [-9.4, -4.7, -1.6]}}}}, "simulated_growth": {"about": "Simulated every 25 °C. Growth is the metal's atoms a nm² in the last cycle, and counts from 0.15. It's unlimited, as in chemical vapour deposition, if it's over 30 or if a dose of the precursor by itself still deposits over a quarter as much after 200 to 1,900 s of it, on the shared steps, which lack any traps or routes that this cycle's add. That deposit may then still be changing, by tenfold or more. What one reactant deposits otherwise is named at about that share, and etching is a net loss of the metal. Such rates assume an endless supply of gas. Self-limited growth needn't be saturated, since the cycle may clear the residues that stop a reactant by itself. A window is where growth is self-limited, the metal's share of the deposit is within 9 at.% of the film's, the precursor doesn't go on depositing with its residues, and no foreign solid is named. One is named only if it's favoured at the end of every dose (in unlimited growth, of the precursor's), among the elements and the incomplete set of compounds, nearly all binary, that were calculated. The face also has to hold over one atom a nm² of each of its foreign elements, even if only in whole ligands, so a solid may be favoured within a window too. Of several, the one that gains most for each of its atoms is named, though another may be more stable. Where the cycles swing, and no solid passes that test in all of them, one that passes it in over half of them is named. All four functionals put every checked deposition from a halide, a carbonyl or RuO4 too far uphill, by about half of its enthalpy's mean size, so a lack of growth, or etching, may be false even where they agree.", "doubt": "The precursor's carbon has no sink in the model's main runs, so any that stays shuts the face, and limits the growth by assumption. A lack of deposition by the precursor alone, or a window's upper end, is therefore no sign that it's stable. In the other limit, if its carbon can also become graphite with no barrier, which may be too easy, the precursor alone first goes on depositing at 350 °C in rev-vdW-DF2. Only bare C atoms and chains become graphite, so any other fragments can jam the face, and delay that by over 100 K.", "rev-vdW-DF2": {"outcomes": {"50 to 450 °C": "no growth of Ru, with solid C favoured", "475 to 650 °C": "self-limited growth, with solid C favoured"}, "°C": [100, 150, 200, 250, 300, 350, 400], "Ru in a cycle": [0, 0, 0, 0, 0, 0, 0], "Ru from the precursor alone, with no sink for its carbon": [0, 0, 0, 0, 0, 0, 0], "Ru from the precursor alone, if its residues can form solids, and its carbon graphite, with no barrier": [0.02, 0, 0, 0, 0, 2.2, 2.2], "where_the_layer_swings_from_cycle_to_cycle_so_that_the_last_ones'_mean_is_given": "425 to 450 °C", "C left in broken ligands by its first dose": [15, 17, 17, 18, 18, 18, 18], "at_400_°C_where_the_cycles_give_no_growth": {"left_on_each_nm2": {"CCHCHC*": 4.4, "N*": 3.3}}}, "r²SCAN+rVV10": {"outcomes": {"50 to 500 °C": "no growth of Ru, with solid C favoured", "525 to 650 °C": "self-limited growth, with solid C favoured"}, "°C": [100, 150, 200, 250, 300, 350, 400], "Ru in a cycle": [0, 0, 0, 0, 0, 0, 0], "Ru from the precursor alone, with no sink for its carbon": [0, 0, 0, 0, 0, 0, 0], "Ru from the precursor alone, if its residues can form solids, and its carbon graphite, with no barrier": [0.0094, 0, 0, 0, 0, 0, 2.2], "where_the_layer_swings_from_cycle_to_cycle_so_that_the_last_ones'_mean_is_given": "475 to 500 °C", "C left in broken ligands by its first dose": [15, 17, 17, 17, 18, 18, 18], "at_400_°C_where_the_cycles_give_no_growth": {"left_on_each_nm2": {"CCHCHC*": 4.4, "N*": 1.0}}}, "optB88-vdW": {"outcomes": {"50 to 375 °C": "no growth of Ru, with solid C favoured", "400 to 650 °C": "self-limited growth, with solid C favoured"}, "°C": [100, 150, 200, 250, 300, 350, 400], "Ru in a cycle": [0, 0, 0, 0, 0, 0.049, 0.18], "Ru from the precursor alone, with no sink for its carbon": [0, 0, 0, 0, 0, 0, 0], "Ru from the precursor alone, if its residues can form solids, and its carbon graphite, with no barrier": [0, 0, 0, 0, 0, 2.2, 2.3], "C left in broken ligands by its first dose": [16, 17, 17, 18, 18, 18, 18], "at_375_°C_where_the_cycles_give_no_growth": {"left_on_each_nm2": {"N*": 6.5, "CCHCHC*": 4.0, "CN*": 0.38, "C2*": 0.13}, "most_limiting_step": "CH* + N* → HCN*, in the dose and purge of (CH3)2NNH2. Its barrier on the bare face is 1.76 eV. Made ten times faster both ways, it raises the growth a few cycles later from 0.097 to 0.28, the most of 51 tried that pile up no residue. Over the last 20 of 200 more cycles the mean growth is 0.28 with that haste, and 0.097 without."}}, "RPBE": {"outcomes": {"50 to 275 °C": "no growth of Ru, with solid C favoured", "300 to 650 °C": "no growth of Ru"}, "°C": [100, 150, 200, 250, 300, 350, 400], "Ru in a cycle": [0, 0, 0, 0, 0, 0, 0], "Ru from the precursor alone, with no sink for its carbon": [0, 0, 0, 0, 0, 0, 0], "Ru from the precursor alone, if its residues can form solids, and its carbon graphite, with no barrier": [0, 0, 0, 0, 0, 0, 0], "C left in broken ligands by its first dose": [0, 0, 0, 0, 0, 0, 0], "at_400_°C_where_the_cycles_give_no_growth": {"left_on_each_nm2": {"N*": 5.8, "CN*": 0.52}, "most_limiting_step": "Ru(CH2CHCH2)2(cod)* → Ru(CH2CHCH2)(CH2CHCH)(cod)* + H*, in the dose and purge of Ru(CH2CHCH2)2(cod). Its barrier on the bare face is 0.24 eV. Made ten times faster both ways, it raises the growth a few cycles later from 0.00015 to 0.00094, the most of 58 tried that pile up no residue. Over the last 20 of 200 more cycles the mean growth is 0.00094 with that haste, and 0.00015 without."}}, "rev-vdW-DF2, if every adsorbate crowds every other": {"50 to 400 °C": "no growth of Ru, with solid C favoured", "425 to 450 °C": "self-limited growth, with solid C favoured", "475 to 650 °C": "self-limited growth"}}, "one_simulated_cycle": {"about": "Cycle 17 of rev-vdW-DF2's simulation at 475 °C, on each nm². Only the largest amounts are given.", "doses": [{"dose": "Ru(CH2CHCH2)2(cod)", "gases_given_off_less_taken_up": {"H2(g)": 0.76, "Ru(CH2CHCH2)2(cod)(g)": -0.18, "HCN(g)": 0.034}, "left_after_its_purge": {"CCHCHC*": 4.3, "N*": 3.9, "C2*": 0.058}}, {"dose": "(CH3)2NNH2", "gases_given_off_less_taken_up": {"H2(g)": 2800, "HCN(g)": 1900, "(CH3)2NNH2(g)": -940, "CH3NCH2(g)": 6.6, "N2(g)": 2.0}, "left_after_its_purge": {"N*": 3.9, "CCHCHC*": 3.1, "C2*": 0.84, "C*": 0.78}}]}, "simulated_window_up_to_400_°C": {"rev-vdW-DF2": "none", "r²SCAN+rVV10": "none", "optB88-vdW": "none", "RPBE": "none", "agreement": "No functional has one.", "rev-vdW-DF2, if every adsorbate crowds every other": "none", "self-limited growth, without the window's other conditions": {"rev-vdW-DF2": "none", "r²SCAN+rVV10": "none", "optB88-vdW": "400 °C", "RPBE": "none"}}}